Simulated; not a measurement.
{"formula": "AsTeSe4", "space_group": "C2/m", "property": "optical response and colour of a metal", "method": {"name": "r²SCAN+rVV10", "program": "dft", "known_error": "In our tests on 21 metals, its reflectance near 633 nm missed the measured one by 4 percentage points in the median, but by 19 to 28 in copper, TiN and AuAl₂, and in an earlier test by 38 in VN."}, "notes": ["The spectrum is that of independent particles, without local fields or spin–orbit coupling. The free electrons' damping isn't calculated, but taken as 0.1 eV. The transitions between bands are smeared by 0.1 eV, and their lifetimes, which would smooth peaks and dips, are left out.", "A reflectance is a flat surface's at normal incidence, and the colour is that of its mirror reflection in daylight. They and ε are means over polarisations. The film is free-standing and has that mean ε, and the sunlight is AM1.5G. The sphere is far smaller than the wavelength, and a value for a range is a mean over photon energy.", "Local fields would change ε most for light polarised perpendicular to its layers.", "The lowest plasmon is taken as the first energy at which ε₁ rises through zero with an ε₂ under 2, or under 5 if that zero is sharp. The strongest peak of energy loss can lie far higher."], "structure": {"cell": {"a": 12.502, "b": 3.756, "c": 6.497, "beta": 99.77}, "sites": [["As", "2a", 0, 0, 0], ["Te", "2d", 0, 0.5, 0.5], ["Se", "4i", 0.1355, 0, 0.3635], ["Se", "4i", 0.369, 0, 0.1107]], "relaxed_in": "r²SCAN+rVV10", "starting_structure": "a calculated one from the Alexandria database"}, "values": {"unscreened_plasma_energy_of_free_electrons_eV": 3.36, "least_unscreened_plasma_energy_over_polarisations_eV": 2.93, "polarisation_of_plasmon_and_onset": "in the direction in which the crystal conducts best", "lowest_plasmon_eV": 0.79, "interband_onset_eV": null, "width_of_clear_window_above_plasmon_eV": 0.0, "reflectance_percent": {"450 nm": 54, "550 nm": 51, "633 nm": 46, "650 nm": 45}, "permittivity_at_633_nm": {"ε1": 25, "ε2": 9.7}, "interband_ε2": {"0.5 eV": 3.9, "0.75 eV": 1.9, "1 eV": 6.1, "1.25 eV": 4.8, "1.5 eV": 2.8, "2 eV": 11, "3 eV": 28, "5 eV": 6.8}, "colour_CIELAB": {"L*": 76, "a*": -3, "b*": -3, "C*": 4}, "sunlight_absorbed_by_an_opaque_piece_percent": 55, "daylight_through_a_10_nm_film_percent": 19, "width_of_hyperbolic_range_eV": 0.0, "absorption_of_a_small_sphere_in_water_um2_per_um3": {"400 to 700 nm": 5.3, "700 to 1350 nm": 2.6}, "mean_interband_ε2_from_800_to_2500_nm": 3.8}, "ground_state": {"method": "r²SCAN+rVV10", "program": "dft", "energy_above_hull_meV_per_atom": 70, "magnetic_order": "none"}, "notes_on_the_results": {"notes": ["The free electrons' plasma energy is 3.36 eV (3.6 along b, 3.5 along c and 2.9 perpendicular to the bc plane). The plasmon is given for light polarised in the direction in which the crystal conducts best. With the transitions between bands, the lowest plasmon lies at 0.79 eV, where that polarisation's ε₁ rises through zero and ε₂, with the free electrons' part, is 4.8. With such a loss a zero counts only if its width is under a fifth of its energy, and this one's width is 0.14 eV, which depends on the assumed damping.", "Up to 8 eV, the mean ε₂ of the transitions between bands has local peaks of 6.4 at 1.1 eV, 30 at 3.3 eV and 4.2 at 6.2 eV. For light polarised in the direction in which the crystal conducts best, the ε₂ of the transitions between bands is already over 1 at 0.3 eV, the lowest energy that is looked at, so no onset is given. It is over 1 at the plasmon, so no clear window, in which it would stay under 1, opens there.", "At 633 nm, depending on the polarisation, the reflectance runs from 41 to 50%, a contrast of 9 points.", "Between 0.5 and 5 eV, a small sphere of it in water absorbs with its most prominent peak at 0.75 eV, where its cross-section for each volume is 12 μm² per μm³ and ε is −3.1 + 4.6i for the polarisation that absorbs most. By 5 eV that cross-section has risen further, to 51. The sphere's plasmon needs ε₁ near −3.5 and a small ε₂.", "From 3.28 eV to 3.55 eV, ε₁ is negative for one polarisation and positive for another, and that is the widest of several such stretches. But to count as hyperbolic it has to be larger in size than ε₂ in both, and no such range is 0.05 eV wide. Within that stretch it comes nearest at 3.38 eV, where ε is −3.8 + 28i at 14° from c and 4.7 + 35i at 24° from a."]}, "run_times": {"this_property": ["r²SCAN+rVV10 single point with independent-particle optics (6 atoms, 432 k-points, 43 empty bands): 22 min on 4 vCPUs (AMD EPYC)."]}}